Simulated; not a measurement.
{"formula": "Sc", "space_group": "P6_3/mmc", "property": "sound speeds, the Debye temperature, and rough estimates of the thermal conductivity", "method": {"name": "Christoffel's equation for sound, starting from the crystal as relaxed in PBEsol", "program": "dft", "run_in": "PBEsol", "by_quantity": ["Debye temperature, longitudinal speed of sound, transverse speed of sound: PBEsol, from the elastic constants"], "in_general": "The elastic constants, from strained cells in the ground state's own method, give the speeds and the Debye temperature. Cahill's model gives the conductivity of a glass, and Slack's formula a rough one for the crystal, with no scattering calculated and the anharmonicity guessed from Poisson's ratio. In our test on 51 measured crystals, with r²SCAN's elastic constants, Slack's was typically off by a factor of 2.6, either way. The ground state's own program gives the stresses. Our own scripts fit the elastic constants to them, and apply the published formulas."}, "structure": {"cell": {"a": 3.277, "c": 5.082}, "sites": [["Sc", "2c", "1/3", "2/3", 0.25]], "relaxed_in": "PBEsol", "starting_structure": "a measured one from the Crystallography Open Database"}, "values": {"longitudinal_sound_speed_of_a_polycrystal_in_km/s": 5.73, "shear_sound_speed_of_a_polycrystal_in_km/s": 3.31, "Debye_mean_of_the_sound_speeds_in_km/s": 3.67, "highest_sound_speed_in_any_direction_in_km/s": 5.83, "lowest_sound_speed_in_any_direction_in_km/s": 3.21, "acoustic_impedance_of_a_polycrystal_in_MRayl": 18.1, "Debye_temperature_from_the_elastic_constants_in_K": 381, "least_lattice_thermal_conductivity_at_300_K_by_Cahill's_model_in_W/(m_K)": 0.76, "lattice_thermal_conductivity_at_300_K_by_Slack's_formula_in_W/(m_K)": null}, "notes_on_the_results": {"notes": ["Sound, from the elastic constants by the DFT code's PBEsol: in a polycrystal 5.73 km/s lengthwise and 3.31 in shear, from a bulk modulus of 57.6 GPa, a shear modulus of 34.6 GPa and a density of 3.16 g/cm³. Its acoustic impedance is 18.1 MRayl.", "The three waves' speeds in km/s are 5.83, 3.29 and 3.21 along a; 5.83, 3.21 and 3.21 along c. Over all directions they range from 3.21 to 5.83.", "Debye temperature: 381 K, from a mean speed of 3.67 km/s, which is over the single crystal's directions and weights the slowest waves most.", "Cahill's model gives 0.76 W/(m K) at 300 K for the conductivity that its lattice would have as a glass, which is roughly the least that it could have.", "In PBEsol it is a metal, whose electrons carry and scatter heat, so Slack's estimate is left out."]}, "run_times": {"this_calculation": ["PBEsol relaxation in a fixed cell for the elastic constants, 2 runs (2 atoms, 10,000 k-points, 1 step): 3 to 4 s each on 4 vCPUs (AMD EPYC).", "PBEsol relaxation in a fixed cell for the elastic constants, 2 runs (2 atoms, 10,000 k-points, 3 steps): 15 to 19 s each on 16 vCPUs (AMD EPYC).", "Together these used 9.5 vCPU-minutes."]}}